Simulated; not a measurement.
{"formula": "LiVO2(TeO3)", "space_group": "P2_12_12_1", "property": "relaxed structure and formation energy", "method": {"name": "r²SCAN", "program": "dft", "known_error": "On oxides and halides in our tests, it missed measured formation enthalpies by 0.07 eV per atom and volumes by 1% on average. Its competing phases and elements may have used any of our builds. Put on one zero, their energies agreed within 0.13 meV per atom in nine of ten, but about one magnetic run in fifty ended in another state."}, "notes": ["The values with spin–orbit coupling rest on a further run, with no atom moved. All the others leave it out.", "The hull is built from a list of measured and predicted phases of these elements, in the same method. Most of those were relaxed by a learned potential and then loosely by DFT, which in a few left the potential's cell as it was.", "In our tests the cohesive energies of 22 transition metals missed by 0.4 eV per atom on average, and a compound carries its elements' errors in proportion.", "A label such as O1 counts that element's sites, in the structure's order.", "The formation energy is relative to bcc Li, bcc V, trigonal Te and O₂ molecules.", "The relaxed crystal is itself among the listed phases, one from the Materials Project.", "In a chromate or an alkali metal's vanadate, the gap in r²SCAN can be too wide, as four were by 15 to 23% in our tests."], "structure": {"cell": {"a": 5.132, "b": 8.331, "c": 9.577}, "sites": [["Li", "4a", 0.037, 0.1195, 0.0262], ["V", "4a", 0.0419, 0.4767, 0.1482], ["Te", "4a", 0.037, 0.1845, 0.6466], ["O", "4a", 0.1589, 0.508, 0.3094], ["O", "4a", 0.1647, 0.0238, 0.5312], ["O", "4a", 0.1843, 0.6758, 0.0811], ["O", "4a", 0.2156, 0.1006, 0.8077], ["O", "4a", 0.2124, 0.3244, 0.0897]], "relaxed_in": "r²SCAN", "before_relaxation": {"source": "a calculated one from the Materials Project", "space_group": "P2_12_12_1", "cell": {"a": 5.221, "b": 8.481, "c": 9.658}, "sites": [["Li", "4a", 0.0371, 0.1214, 0.0241], ["V", "4a", 0.0427, 0.4777, 0.1477], ["Te", "4a", 0.0379, 0.1827, 0.6475], ["O", "4a", 0.1552, 0.5054, 0.312], ["O", "4a", 0.1634, 0.0235, 0.5304], ["O", "4a", 0.188, 0.6756, 0.0812], ["O", "4a", 0.2145, 0.1001, 0.8093], ["O", "4a", 0.215, 0.3241, 0.0893]]}}, "values": {"formation_energy_eV_per_atom": -1.987, "energy_above_hull_meV_per_atom": 0, "cohesive_energy_eV_per_atom": 4.83, "band_gap_eV": 2.98, "gap_is_direct": false, "least_direct_gap_eV": 3.06, "density_g_per_cm3": 4.31, "volume_Å3_per_atom": 12.79, "magnetic_order": "none", "formation_energy_with_spin_orbit_eV_per_atom": -1.98, "band_gap_with_spin_orbit_eV": 2.97, "least_direct_gap_with_spin_orbit_eV": 3.03, "dimensions_of_bonding": 3, "is_polar": false, "nearest_neighbours_Å": {"V–O": 1.64, "Te–O": 1.86, "Li–O": 1.94}, "neighbours": {"Li": "5 O at 1.94 to 2.29 Å [distorted LiO₅ square pyramid]", "V": "5 O at 1.64 to 2.06 Å [distorted VO₅ square pyramid]", "Te": "4 O (3 at 1.86 to 1.95 and 1 at 2.46 Å) [TeO₃ trigonal pyramid]", "O1": "1 V at 1.68 Å and 1 Li at 2.09 Å", "O2": "1 Te at 1.86 Å, 1 Li at 1.94 Å and 1 V at 2.06 Å", "O3": "1 V at 1.92 Å and 2 Te at 1.95 and 2.46 Å", "O4": "1 V at 1.84 Å, 1 Te at 1.93 Å (V–O–Te 138°) and 1 Li at 2.29 Å", "O5": "1 V at 1.64 Å and 2 Li at 2.02 and 2.06 Å"}, "shortest_distances_of_other_pairs_Å": {"Li–V": 3.14, "Li–Li": 3.4}, "lowest_mixture_of_other_formulas": [{"formula": "LiVO3", "space_group": "C2/c", "share_of_atoms": 0.625, "formation_energy_eV_per_atom": -2.531, "structure_is_from": "the Materials Project"}, {"formula": "TeO2", "space_group": "P4_32_12", "share_of_atoms": 0.375, "formation_energy_eV_per_atom": -1.056, "structure_is_from": "the Materials Project"}], "energy_above_that_mixture_meV_per_atom": -10}, "notes_on_the_results": {"notes": ["DFT reaches this structure both by itself and after a learned potential has taken the relaxation's first steps. No distortion of lower symmetry was looked for, except any that an order of spins or orbitals brings, so the crystal may be unstable against one.", "Through its 5 O, Li shares an edge with 1 V, and corners with 2 Li (Li–O–Li 113°), 3 V and 2 Te. Through its 5 O, V shares edges with 1 Li and 1 Te, and corners with 3 Li and 2 Te. Through its 4 O, Te shares an edge with 1 V, and corners with 2 Li, 2 V and 2 Te (Te–O–Te 127°).", "Learned potentials relaxed some other structures of this formula and put them higher, and DFT didn't calculate them, so one may still be lower. Of those with another symmetry than this one, the nearest is in space group Pnma, and is estimated to lie about 100 meV per atom higher.", "No moments survive from a start with parallel spins.", "The band gap is indirect, from Γ to a point near k = (0.39, 0, 0). The least direct gap lies at Γ. Here k is in the reciprocal axes of the conventional cell."]}, "run_times": {"relaxation_and_ground_state": ["The learned potential PET-OMat, first guess at the structure, which DFT may not use (32 atoms): 12 s on 4 vCPUs (AMD EPYC).", "r²SCAN single point, 3 runs (32 atoms): from 15 s (16 k-points) to 49 s (24 k-points, spin-polarised) on 4 vCPUs (AMD EPYC), summing to 1.8 min.", "r²SCAN single point (32 atoms, 108 k-points): 18 s on 16 vCPUs (AMD EPYC).", "r²SCAN relaxation, 2 runs (32 atoms, 10 steps): 18 s (16 k-points) and 24 s (24 k-points) on 16 vCPUs (AMD EPYC).", "r²SCAN single point with band energies (32 atoms, 24 k-points, bands at 55 k-points): 25 s on 16 vCPUs (AMD EPYC).", "r²SCAN single point with band energies (32 atoms, 24 k-points, bands at 11 k-points): 33 s on 4 vCPUs (AMD EPYC).", "r²SCAN+SOC single point with band energies (32 atoms, 16 k-points, bands at 15 k-points): 34 s on 16 vCPUs (AMD EPYC).", "Together these used 42 vCPU-minutes."]}}